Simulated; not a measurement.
{"material": "amorphous As₂₉Ge₁₅S₄₆Te₁₀", "family": "infrared chalcogenide glasses", "design": {"base": "S", "second": "As", "second_percent": 29, "third": "Te", "third_percent": 10, "fourth": "Ge", "fourth_percent": 15}, "nominal_atomic_percent": {"As": 29.0, "Ge": 15.0, "S": 46.0, "Te": 10.0}, "method": "One cell of this glass, which learned potentials quenched from the melt and DFT then relaxed. One cell's values scatter about the glass's. The melts were cooled under a load, which was chosen to bring six trial glasses near their measured densities. So fast a quench leaves more disorder than a real glass has, and the composition may really crystallise or unmix. VASP then calculated the cells in r²SCAN+rVV10 at one k-point, without spin. A cell counts as relaxed if no force is over 0.15 eV/Å. A learned potential proposes how the ions follow a strain or a field, and directions in which it slides are pinned. That can leave one cell's modulus a fifth too high. The moduli are Voigt's averages, an upper bound. Neighbours are counted within 0.4 Å of the sum of their covalent radii but not across four-membered rings, and their means are over the atoms. The mean bond length averages each kind of bond's median. The formation energy is from the elements' crystals and molecules, whose runs had their own cutoff and k-meshes, with no correction. The electrons' responses are plain r²SCAN's. The spectrum is of independent electrons on a finer mesh, with the empty bands raised by HSE06's shift. Tauc's line is fitted where α is 100,000 to 400,000 per cm. The index is at 1550 nm, from that spectrum alone. The index leaves out the defects' absorption, below the Tauc gap or under 0.25 eV in r²SCAN. A nearly gapless cell's index can be a fifth from the others'.", "check_against_measurements": {"summary": "Against measurements on chalcogenide films and glasses, this method's mean error, and its root-mean-square error in a change, were: density 3% low and 4% (32 cases, and 1 with no value); Young's modulus 14% low and 20% (32 cases); index 7% high and 11% (18 cases); dielectric constant κ 4% high and 24% (8 cases, and 2 with no value); Tauc gap 22% low and 29% (27 cases). Over amorphous materials of all sorts, they were 1% high and 2% for 50 bond lengths, and 1% high and 13% for 53 coordination numbers. Between like materials the Tauc gap did no better than predicting no change. There were too few cases to judge dielectric constant κ. No formation energy or thermal conductivity was compared.", "properties": {"density": {"bar": "met", "least_change_taken_as_resolved": "10%"}, "Young's modulus": {"bar": "missed, with an error in a change of 20%, against a bar of 13% and 44% for predicting no change", "least_change_taken_as_resolved": "22%"}, "refractive index": {"bar": "missed, with an error in a change of 11%, against a bar of 3.5% and 22% for predicting no change", "least_change_taken_as_resolved": "13%"}, "mean bond length": {"bar": "missed, with an error in a change of 2.7% among films, against a bar of 2% and 22% for predicting no change", "least_change_taken_as_resolved": "4%"}, "mean coordination number": {"bar": "missed, with an error in a change of 13% (15% among films), against a bar of 10% and 69% for predicting no change", "least_change_taken_as_resolved": "17%"}}, "failed": {"Tauc gap, between like materials": "an error in a change of 29%, against a bar of 9% and 24% for predicting no change"}}, "atoms_in_the_cell": {"As": 30, "Ge": 15, "S": 47, "Te": 10}, "density_g_per_cm3": 3.556, "youngs_modulus_gpa": 20.539, "mean_coordination": 2.588, "mean_bond_length_angstrom": 2.355, "formation_energy_ev_per_atom": -0.099, "static_dielectric_constant": 10.026, "refractive_index": 2.676, "tauc_gap_ev": 1.387, "bulk_modulus_gpa": 14.537, "shear_modulus_gpa": 8.122, "electronic_dielectric_constant": 7.124, "hse06_gap_between_levels_at_gamma_ev": 1.054, "failures": [], "structure_from_the_learned_potential": {"cubic_cell_side_angstrom": 14.293, "positions_angstrom": {"As": [[0.655, 8.793, 8.12], [4.887, 13.799, 3.484], [1.727, 5.512, 5.867], [4.138, 11.616, 9.746], [3.982, 0.405, 7.005], [8.333, 1.096, 4.599], [2.797, 5.319, 2.727], [5.847, 6.065, 11.445], [3.557, 6.708, 7.1], [9.602, 7.574, 11.314], [6.496, 12.466, 9.924], [7.811, 12.329, 4.19], [13.114, 9.944, 6.815], [11.596, 9.511, 13.152], [0.276, 11.263, 3.516], [7.993, 9.231, 3.098], [0.529, 5.096, 8.005], [11.751, 7.074, 12.571], [5.714, 11.314, 13.015], [4.987, 8.962, 12.913], [2.302, 3.15, 1.434], [9.336, 4.613, 7.629], [7.223, 8.803, 13.995], [13.847, 1.741, 8.685], [4.31, 12.653, 5.663], [3.526, 14.015, 9.344], [8.553, 0.096, 1.229], [8.26, 4.483, 3.454], [12.537, 13.855, 11.091], [6.026, 8.603, 1.827]], "Ge": [[0.211, 2.06, 12.022], [7.149, 3.282, 10.055], [12.638, 4.548, 7.023], [0.673, 7.925, 11.286], [10.676, 6.46, 4.466], [11.595, 1.209, 13.959], [2.276, 8.89, 5.17], [2.437, 5.05, 12.277], [12.281, 8.605, 2.128], [8.697, 13.029, 7.244], [5.668, 3.207, 2.191], [0.819, 7.097, 0.397], [11.657, 11.625, 8.787], [8.582, 1.736, 12.232], [2.481, 0.241, 3.451]], "S": [[12.686, 11.635, 10.759], [13.168, 12.178, 7.249], [5.682, 0.285, 9.767], [9.746, 9.74, 11.864], [7.748, 3.371, 1.456], [6.837, 3.141, 12.29], [13.426, 10.473, 1.696], [5.05, 5.253, 2.842], [0.613, 5.217, 13.543], [8.154, 0.904, 6.846], [12.276, 2.328, 7.192], [1.111, 9.758, 10.102], [2.355, 2.816, 11.91], [4.425, 5.581, 13.196], [8.67, 1.602, 9.982], [12.975, 7.129, 10.665], [8.245, 14.087, 13.279], [11.439, 8.567, 4.183], [0.476, 14.193, 11.537], [11.73, 13.448, 13.149], [10.527, 8.729, 0.744], [11.225, 9.581, 8.086], [10.4, 2.792, 12.926], [8.176, 5.21, 9.482], [10.002, 13.078, 9.068], [4.289, 2.296, 0.754], [1.313, 2.975, 7.961], [9.59, 2.952, 4.536], [2.778, 7.171, 1.394], [5.605, 8.211, 10.866], [10.705, 0.752, 1.657], [9.716, 12.214, 5.464], [6.822, 10.353, 4.653], [2.123, 2.449, 3.601], [9.888, 5.701, 2.483], [0.625, 7.384, 5.158], [2.285, 10.203, 3.378], [13.164, 2.992, 10.495], [2.274, 6.493, 10.597], [2.091, 10.151, 7.004], [0.765, 8.857, 13.329], [4.235, 7.836, 5.251], [12.332, 4.997, 4.84], [13.405, 6.704, 1.785], [6.879, 11.817, 7.753], [13.598, 2.206, 14.108], [11.214, 5.591, 8.377]], "Te": [[9.004, 11.611, 1.937], [0.815, 13.302, 1.879], [8.597, 6.643, 6.022], [5.309, 4.739, 6.744], [3.434, 12.272, 12.179], [1.8, 13.695, 5.875], [5.67, 1.862, 4.503], [4.909, 10.965, 1.232], [7.964, 6.414, 13.229], [4.705, 3.377, 9.048]]}}, "structure_relaxed_by_dft": {"cubic_cell_side_angstrom": 14.191, "positions_angstrom": {"As": [[0.751, 8.82, 8.05], [4.543, 13.477, 3.311], [1.682, 5.595, 5.902], [4.255, 11.319, 9.802], [3.731, 14.043, 6.64], [8.25, 0.947, 4.531], [2.772, 5.359, 2.633], [5.832, 6.108, 11.264], [3.597, 6.755, 7.013], [9.529, 7.562, 11.158], [6.543, 12.353, 9.956], [7.709, 12.135, 4.183], [13.025, 9.938, 6.802], [11.382, 9.504, 13.122], [0.098, 11.358, 3.492], [8.164, 8.933, 3.186], [0.539, 5.091, 8.076], [11.703, 7.111, 12.4], [5.811, 11.314, 13.165], [5.059, 8.966, 12.904], [2.304, 3.149, 1.371], [9.242, 4.526, 7.539], [7.262, 8.59, 14.012], [13.873, 1.687, 8.623], [4.641, 12.234, 5.298], [3.458, 13.588, 9.052], [8.538, 0.091, 1.303], [8.254, 4.378, 3.423], [12.529, 13.745, 11.04], [6.156, 8.323, 1.986]], "Ge": [[0.237, 2.096, 11.969], [7.034, 3.224, 9.934], [12.579, 4.479, 7.033], [0.727, 8.047, 11.201], [10.627, 6.372, 4.445], [11.499, 1.326, 13.881], [2.17, 8.937, 5.06], [2.47, 5.116, 12.168], [12.194, 8.607, 2.15], [8.66, 12.839, 7.223], [5.641, 3.178, 2.148], [0.904, 7.208, 0.402], [11.54, 11.538, 8.835], [8.459, 1.738, 12.173], [2.253, 0.253, 3.563]], "S": [[12.568, 11.507, 10.826], [13.106, 12.129, 7.375], [5.566, 0.155, 9.462], [9.483, 9.685, 11.862], [7.706, 3.406, 1.365], [6.67, 3.099, 12.173], [13.054, 10.591, 1.687], [4.994, 5.211, 2.875], [0.654, 5.323, 13.437], [7.893, 0.736, 6.774], [12.283, 2.248, 7.151], [1.193, 9.873, 10.009], [2.364, 2.878, 11.796], [4.47, 5.625, 13.076], [8.566, 1.571, 9.91], [12.965, 7.233, 10.496], [8.197, 13.976, 13.251], [11.398, 8.479, 4.224], [0.56, 14.109, 11.566], [11.636, 13.459, 13.071], [10.432, 8.462, 0.755], [11.124, 9.517, 8.056], [10.271, 2.865, 12.819], [8.0, 5.186, 9.321], [9.962, 13.069, 9.051], [4.281, 2.343, 0.635], [1.388, 3.005, 7.923], [9.522, 2.838, 4.534], [2.916, 7.24, 1.313], [5.765, 8.277, 10.8], [10.706, 0.85, 1.691], [9.698, 12.089, 5.426], [6.938, 10.092, 4.672], [2.186, 2.527, 3.547], [9.923, 5.55, 2.465], [0.502, 7.443, 5.265], [1.971, 10.09, 3.175], [13.066, 2.925, 10.404], [2.344, 6.616, 10.521], [2.067, 10.253, 6.863], [0.678, 8.974, 13.249], [4.122, 7.847, 5.072], [12.264, 4.887, 4.844], [13.503, 6.804, 1.904], [6.986, 11.494, 7.884], [13.501, 2.349, 14.026], [11.109, 5.497, 8.361]], "Te": [[8.869, 11.544, 1.849], [0.636, 13.355, 1.839], [8.523, 6.599, 5.936], [4.987, 4.51, 6.48], [3.531, 12.17, 12.194], [1.228, 13.9, 5.85], [5.695, 1.787, 4.382], [4.878, 10.69, 1.369], [7.924, 6.244, 13.044], [4.64, 3.217, 8.862]]}}, "run_times": ["melt and quench on a learned NEP in LAMMPS, and an anneal on PET-MAD-S 1.6, 6 runs (98 to 102 atoms): 821 to 1,360 s each on 4 vCPUs (AMD EPYC, Intel Xeon).", "r²SCAN+rVV10 relaxation in VASP, 6 runs (98 to 102 atoms): 446 to 1,208 s each on 16 vCPUs (AMD EPYC, Intel Xeon).", "r²SCAN response to a field in VASP, 4 runs (98 to 102 atoms): 2,306 to 3,555 s each on 16 vCPUs (AMD EPYC).", "r²SCAN+rVV10 force constants in VASP, 4 runs (98 to 102 atoms): 421 to 1,080 s each on 16 vCPUs (AMD EPYC, Intel Xeon).", "r²SCAN+rVV10 elastic constants in VASP, 5 runs (98 to 102 atoms): 851 to 1,665 s each on 16 vCPUs (AMD EPYC, Intel Xeon).", "HSE06 levels in VASP, 4 runs (98 to 102 atoms): 184 to 205 s each on 16 vCPUs (AMD EPYC).", "r²SCAN optical spectrum in VASP, 4 runs (98 to 102 atoms): 504 to 1,089 s each on 16 vCPUs (AMD EPYC).", "r²SCAN+rVV10 elastic constants in VASP, with no result: 1,931 s on 16 vCPUs (Intel Xeon)."]}